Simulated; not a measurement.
{"formula": "Ho4N2S3", "space_group": "C2/m", "property": "Bader charges", "method": {"name": "r²SCAN, with Bader's analysis of the density", "program": "our DFT code", "known_error": "In our tests on ten compounds of lanthanides with 4f in the core, our DFT code's charge on the lanthanide was 0.03 to 0.08 e higher than VASP's, and no other element's differed by more."}, "notes": ["A Bader charge is not an oxidation state: in a salt it's usually smaller, and in an alloy it also counts how the atoms share the space.", "Our own script averages the atoms' charges, and gives any maximum of the density on a bond between two like atoms of a non-metal or metalloid to those atoms.", "The remaining notes are on the crystal's structure and ground state.", "Ho is calculated as trivalent, with its 4f electrons held in the core, so their moment and levels are left out. Its PAW file is pslibrary's, regenerated with an added f projector that was set by agreement with VASP.", "The gap in r²SCAN is typically 20 to 30% too narrow, by our tests."], "caution": "The crystal's structure or ground state is in some doubt; see the notes after the results.", "structure": {"cell": {"a": 12.815, "b": 3.794, "c": 9.781, "beta": 128.26}, "sites": [["Ho", "4i", 0.2399, 0, 0.3519], ["Ho", "4i", 0.4369, 0, 0.146], ["N", "4i", 0.3565, 0, 0.6384], ["S", "2a", 0, 0, 0], ["S", "4i", 0.173, 0, 0.7827]], "relaxed_in": "r²SCAN", "starting_structure": "a calculated one, made by putting other elements into a structure from the Materials Project or the Crystallography Open Database and relaxing it with the learned potential PET-OMat"}, "values": {"mean_charges_e": {"Ho": 1.95, "N": -1.79, "S": -1.4}, "mean_basin_volumes_Å3": {"Ho": 15.3, "N": 18.1, "S": 29.8}}, "ground_state": {"method": "r²SCAN", "program": "our DFT code", "energy_above_hull_meV_per_atom": 0, "magnetic_order_without_4f_moments": "none"}, "notes_on_the_results": {"notes": ["The remaining notes are on the crystal's structure and ground state.", "Learned potentials relaxed some other structures of this formula and put them higher, and DFT didn't calculate them, so one may still be lower."]}, "run_times": {"this_property": ["Our DFT code, r²SCAN single point with Bader charges (9 atoms, 200 k-points): 15 s on 4 vCPUs (Intel Xeon)."]}}